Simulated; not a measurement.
{"formula": "Co4PdAl5", "space_group": "P4/mmm", "property": "Bader charges", "method": {"name": "r²SCAN, with Bader's analysis of the density", "program": "our DFT code", "known_error": "In our tests on over 100 crystals, our DFT code's and VASP's mean charges of an element differed by 0.01 e in the median, and by about 0.3 e at most, in perchlorates, where our DFT code's match a calculation with all the electrons."}, "notes": ["Sites are numbered by element in the order of the structure's list, and are given only where an element's atoms differ by 0.05 e or more.", "A Bader charge is not an oxidation state: in a salt it's usually smaller, and in an alloy it also counts how the atoms share the space.", "Our own script averages the atoms' charges, and gives any maximum of the density on a bond between two like atoms of a non-metal or metalloid to those atoms.", "Electrons between the atoms, as in an electride, count as an atom's unless the density has a maximum there.", "The remaining notes are on the crystal's structure and ground state.", "r²SCAN puts the magnetic metals Cr, Fe and Co too low in energy beside many of their compounds, so one that has been made can seem unstable, most of all where that element is among its competing phases.", "r²SCAN can give a metal moments that are too large, or that the real one lacks, and can choose the wrong order."], "caution": "The crystal's structure or ground state is in some doubt; see the notes after the results.", "structure": {"cell": {"a": 2.867, "c": 14.591}, "sites": [["Co", "2g", 0, 0, 0.2083], ["Co", "2g", 0, 0, 0.4033], ["Pd", "1a", 0, 0, 0], ["Al", "1d", 0.5, 0.5, 0.5], ["Al", "2h", 0.5, 0.5, 0.1151], ["Al", "2h", 0.5, 0.5, 0.3073]], "relaxed_in": "r²SCAN", "starting_structure": "a calculated one from the Alexandria database"}, "values": {"mean_charges_e": {"Co": -2.04, "Pd": -1.64, "Al": 1.96}, "charges_of_unlike_sites_e": {"Co1": -2.06, "Co2": -2.01}, "mean_basin_volumes_Å3": {"Co": 18.2, "Pd": 20.3, "Al": 5.4}}, "ground_state": {"method": "r²SCAN", "program": "our DFT code", "energy_above_hull_meV_per_atom": 19, "magnetic_order": "antiferromagnetic"}, "notes_on_the_results": {"notes": ["The remaining notes are on the crystal's structure and ground state.", "In its magnetic order, a distortion strains the crystal by up to 1.2%, which is averaged out in the structure that is given."]}, "run_times": {"this_property": ["Our DFT code, r²SCAN single point with Bader charges (20 atoms, 392 k-points, spin-polarised): 91 s on 16 vCPUs (AMD EPYC)."]}}